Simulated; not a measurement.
{"formula": "Lu4C7", "space_group": "P2_1/c", "property": "plasma frequency and Fermi velocity", "method": {"name": "r²SCAN", "program": "The DFT code and BoltzTraP2 26.3.1", "known_error": "In our tests on 28 metals, its plasma frequencies missed the measured ones by 13% in the median and were mostly too high, most of all in the magnets Fe and FeSn, at 1.7 and 2.6 times the measured."}, "notes": ["BoltzTraP2 interpolated the bands from 1592 irreducible k-points. The sums over the Fermi surface are at 300 K, without spin–orbit coupling. The plasma frequency is Drude's, unscreened. All electrons are taken to have one mean free path λ, which isn't calculated. Correlations that make electrons heavier are left out."], "caution": "Some of these results are doubtful; see the notes after them.", "values": {"plasma_frequency_eV": 0.84, "rms_fermi_velocity_1e5_m_per_s": 4.14, "resistivity_times_mean_free_path_1e-16_ohm_m2": 299, "lowest_plasma_frequency_eV": 0.32, "highest_plasma_frequency_eV": 1.15, "resistivity_times_mean_free_path_along_best_axis_1e-16_ohm_m2": 173, "resistivity_times_mean_free_path_along_worst_axis_1e-16_ohm_m2": null}, "structure": {"cell": {"a": 3.59, "b": 13.467, "c": 6.269, "beta": 105.35}, "sites": [["Lu", "4e", 0.0589, 0.1596, 0.1603], ["Lu", "4e", 0.366, 0.0544, 0.7398], ["C", "2a", 0, 0, 0], ["C", "4e", 0.2676, 0.6038, 0.0499], ["C", "4e", 0.3766, 0.6978, 0.0446], ["C", "4e", 0.4641, 0.2136, 0.9244]], "relaxed_in": "r²SCAN", "starting_structure": "a calculated one from the Materials Project"}, "ground_state": {"method": "r²SCAN", "program": "dft", "energy_above_hull_meV_per_atom": 0, "magnetic_order": "none"}, "notes_on_the_results": {"notes": ["The plasma frequency is 1.15 eV along b, 0.83 at 23° from [101] and 0.32 at 8° from [10−1], with a root mean square of 0.84. On their own k-mesh, these sums have 0.021 states per eV and atom at the Fermi level.", "The resistivity times λ is 173 × 10⁻¹⁶ Ω m² along b, 281 at 23° from [101] and 1400 at 9° from [10−1], with a harmonic mean of 299. A product of over 999 isn't given as a value, since it is only rough, and the k-mesh's noise can make it far too low.", "In this method it has few carriers, whose number rests on a slight overlap of the bands, so these figures are only rough."]}, "run_times": {"this_property": ["r²SCAN single point with band energies, 10 runs (22 atoms, 160 k-points): from 22 s (bands at 99 k-points) to 49 s (bands at 320 k-points) on 16 vCPUs (AMD EPYC), summing to 6.3 min.", "BoltzTraP2, band interpolation and Boltzmann transport, 4 runs (22 atoms, 3 bands): from 2 s (99 irreducible k-points) to 13 s (1,592 irreducible k-points) on 4 vCPUs (AMD EPYC), summing to 20 s.", "Together these used 1.7 vCPU-hours."]}}